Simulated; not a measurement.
{"formula": "La3Mg2Au3In", "space_group": "Amm2", "property": "orbital make-up of the electronic states", "method": {"name": "r²SCAN, with Löwdin's projections of the states", "program": "our DFT code", "known_error": "In our tests on 61 crystals, our DFT code and VASP agreed within 0.05 eV on a centre and 1 point on a share nine times in ten, but another choice of orbitals often changes a share by 10 to 60% of itself, and typically moves a centre by 0.1 eV, or by 0.3 for an early metal's d and 0.7 for a metal's p."}, "notes": ["Our DFT code projects the states on free atoms' orbitals, made orthogonal by Löwdin's method, and our own script averages over energy, so counts and shares are approximate.", "A shell's centre is the mean energy of the middle 80% of its filled states, over all its element's atoms, and its marks are the means around their 10% and 90% points. Its count includes its share of the bonds, so a formally empty shell has one too.", "Energies are from the Fermi level, and states are counted down to −12 eV, or −17 for La 5d, In 5s and In 5p. A shell may have gaps between its marks, so its centre is a mean and needn't be a level. Weight in a distant band can pull a mark far out, and the centre too.", "Densities of states are of both spins, and are converged to about 5%, except beside narrow peaks and in dips. Those at the Fermi level are averaged over about 0.1 eV, so beside a steep edge they take in its tail.", "The rest of the states lies in shells that aren't named, such as most elements' outer s, or in no orbital, as between the atoms. Most metals' empty p shells aren't projected on, so their neighbours' counts and shares take in part of that weight.", "The d shell of La is wide enough to take in part of the neighbours' states, so its weight in the filled states and at the Fermi level can be too high.", "The f shell of La is empty in the free atom, so its count is mixed in from other states, and its weight in the filled states and at the Fermi level depends much on the projection.", "These states are calculated without spin–orbit coupling, which would split Au 5d and In 5p."], "structure": {"cell": {"a": 4.214, "b": 13.612, "c": 7.96}, "sites": [["La", "2a", 0, 0, 0], ["La", "4d", 0, 0.2052, 0.371], ["Mg", "4e", 0.5, 0.1189, 0.698], ["Au", "2a", 0, 0, 0.5971], ["Au", "4e", 0.5, 0.17, 0.0724], ["In", "2b", 0.5, 0, 0.3397]], "relaxed_in": "r²SCAN", "starting_structure": "a calculated one, made by putting other elements into a structure from the Materials Project or the Crystallography Open Database and relaxing it with the learned potential PET-OMat"}, "values": {"filled_shells": {"La 5d": {"electrons_per_atom": 2.4, "centre_eV": -2.12, "lower_mark_eV": -5.3, "upper_mark_eV": -0.2}, "La 4f": {"electrons_per_atom": 0.2, "centre_eV": -1.68, "lower_mark_eV": -5.0, "upper_mark_eV": -0.1}, "Au 5d": {"electrons_per_atom": 9.6, "centre_eV": -5.01, "lower_mark_eV": -5.4, "upper_mark_eV": -4.6}, "In 5s": {"electrons_per_atom": 1.3, "centre_eV": -5.44, "lower_mark_eV": -7.4, "upper_mark_eV": -2.4}, "In 5p": {"electrons_per_atom": 2.5, "centre_eV": -2.02, "lower_mark_eV": -5.4, "upper_mark_eV": -0.3}}, "states_at_the_fermi_level_per_eV_per_atom": 0.7, "mean_states_per_eV_per_atom_in_ranges_from_the_fermi_level": {"−1.5 to 0 eV": 0.57, "−0.3 to 0 eV": 0.74, "0 to 0.3 eV": 0.62, "0 to 1.5 eV": 0.74}, "shares_at_the_fermi_level_percent": {"La 5d": 51, "In 5p": 11, "La 4f": 6, "Au 5d": 3, "In 5s": 1, "the rest": 28}, "states_at_the_fermi_level_per_eV_per_atom_of_its_element": {"La 5d": 1.07, "La 4f": 0.13, "Au 5d": 0.055, "In 5s": 0.04, "In 5p": 0.71}}, "ground_state": {"method": "r²SCAN", "program": "our DFT code", "energy_above_hull_meV_per_atom": 0, "magnetic_order": "none"}, "notes_on_the_results": {"notes": ["Within 1.5 eV of the Fermi level the density of states, per eV and atom and averaged over about 0.1 eV, is highest (1.12) at +1.25 eV. Within 1.5 eV of the Fermi level it is lowest (0.28) at −1.40 eV."]}, "run_times": {"this_property": ["Our DFT code, r²SCAN single point with density of states (9 atoms, 225 k-points, 1,600-point k-mesh for the density of states): 57 s on 16 vCPUs (AMD EPYC)."]}}